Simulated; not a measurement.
{"formula": "C13H11FO4", "space_group": "P-1", "property": "Bader charges", "method": {"name": "r²SCAN+rVV10, with Bader's analysis of the density", "program": "our DFT code", "known_error": "In our tests on over 100 crystals, our DFT code's and VASP's mean charges of an element differed by 0.01 e in the median, and by about 0.3 e at most, in perchlorates, where our DFT code's match a calculation with all the electrons."}, "notes": ["Sites are numbered by element in the order of the structure's list, and are given only where an element's atoms differ by 0.05 e or more.", "A Bader charge is not an oxidation state: in a salt it's usually smaller, and in an alloy it also counts how the atoms share the space.", "Our own script averages the atoms' charges, and gives any maximum of the density on a bond between two like atoms of a non-metal or metalloid to those atoms.", "The remaining notes are on the crystal's structure and ground state.", "In a crystal of molecules, the gap in r²SCAN+rVV10 was typically 35 to 45% narrower than by G₀W₀ in our tests."], "values": {"mean_charges_e": {"C": 0.35, "H": 0.07, "O": -1.18, "F": -0.69}, "charges_of_unlike_sites_e": {"C1": -0.03, "C2": -0.02, "C3": 0.04, "C4": 0.48, "C5": -0.02, "C6": -0.05, "C7": -0.01, "C8": 1.65, "C9": 0.01, "C10": 0.89, "C11": -0.01, "C12": -0.01, "C13": 1.65, "H1": 0.03, "H2": 0.06, "H3": 0.08, "H4": 0.08, "H5": 0.06, "H6": 0.13, "H7": 0.11, "H8": 0.08, "H9": 0.04, "H10": 0.1, "H11": 0.06, "O1": -1.22, "O2": -1.13, "O3": -1.14, "O4": -1.22}, "mean_basin_volumes_Å3": {"C": 9.2, "H": 6.4, "O": 16.1, "F": 14.4}}, "structure": {"cell": {"a": 5.743, "b": 7.492, "c": 13.391, "alpha": 104.03, "beta": 96.28, "gamma": 100.72}, "sites": [["C", "2i", 0.0121, 0.2463, 0.1297], ["C", "2i", 0.0306, 0.2527, 0.4331], ["C", "2i", 0.0725, 0.9369, 0.349], ["C", "2i", 0.1479, 0.0879, 0.7143], ["C", "2i", 0.156, 0.1104, 0.4248], ["C", "2i", 0.1899, 0.7786, 0.6305], ["C", "2i", 0.21, 0.7935, 0.3468], ["C", "2i", 0.211, 0.6658, 0.1561], ["C", "2i", 0.2815, 0.9512, 0.7044], ["C", "2i", 0.2568, 0.3448, 0.1173], ["C", "2i", 0.2546, 0.6632, 0.2661], ["C", "2i", 0.3677, 0.2272, 0.0362], ["C", "2i", 0.4038, 0.535, 0.2931], ["H", "2i", 0.0655, 0.6635, 0.8123], ["H", "2i", 0.029, 0.1199, 0.1539], ["H", "2i", 0.105, 0.7931, 0.9454], ["H", "2i", 0.1055, 0.3859, 0.4908], ["H", "2i", 0.2487, 0.188, 0.9616], ["H", "2i", 0.2929, 0.6698, 0.6233], ["H", "2i", 0.2942, 0.791, 0.4231], ["H", "2i", 0.3235, 0.1339, 0.477], ["H", "2i", 0.3894, 0.1, 0.0588], ["H", "2i", 0.4524, 0.9785, 0.7549], ["H", "2i", 0.4589, 0.6929, 0.9708], ["O", "2i", 0.1731, 0.8006, 0.1272], ["O", "2i", 0.2426, 0.5139, 0.0858], ["O", "2i", 0.4223, 0.391, 0.2142], ["O", "2i", 0.4861, 0.4427, 0.6207], ["F", "2i", 0.2395, 0.255, 0.7851]], "relaxed_in": "r²SCAN+rVV10", "starting_structure": "a measured one from the Crystallography Open Database"}, "ground_state": {"method": "r²SCAN+rVV10", "program": "our DFT code", "energy_above_hull_meV_per_atom": 239, "magnetic_order": "none"}, "notes_on_the_results": {"notes": ["The remaining notes are on the crystal's structure and ground state.", "Its volume ends 8% smaller than in the measured structure from which it began. The calculation leaves out thermal and zero-point expansion."]}, "run_times": {"this_property": ["Our DFT code, r²SCAN+rVV10 single point with Bader charges (58 atoms, 96 k-points): 29 s on 16 vCPUs (AMD EPYC)."]}}